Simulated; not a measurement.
{"material": "AuGa on CdSe(000-1)", "family": "metallic compounds on III–V and II–VI semiconductors", "design": {"semiconductor": "CdSe", "face": "(000-1)", "contact": "AuGa"}, "name": "AuGa on CdSe(000-1)", "semiconductor": "CdSe", "semiconductor_face": "(000-1)", "contact": "AuGa", "contact_structure": "relaxed from COD 9008926", "contact_space_group": "Pnma", "spin": "none, so any magnetic order is left out", "terminating_element": null, "segregated_element": null, "method": "Periodic cells of alternating semiconductor and contact, each with two interfaces and its own orientation of the contact, which takes the strain. The learned potential PET-MAD chose each cell's endings and arrangement. Our DFT code then relaxed all but the semiconductor's middle in r²SCAN (PAW, 480 eV). A barrier joins r²SCAN's Fermi level to the bulk's HSE06 band edges through the electrostatic potential in that middle, with spin–orbit coupling in the valence edge. It is the named face's, and the interface energy is the mean of that face's and the opposite one's. The interface energy is against the bulk semiconductor and the strained contact, whose strain energy is the learned potential's, at the chemical potentials given, which are in the middle of any range that is left free, and against the pure element for any added atoms. That with no reservoir has each cell at the potentials that favour it least, of those that the two crystals allow. A relaxation has settled once its forces are under 0.12 eV/Å and the next step promises under 0.03 eV, or once they are under 0.35 eV/Å and two steps have gained under 0.03 eV.", "check_against_measurements": {"summary": "This method failed its comparison with measurements on such contacts. Against 47 published barriers of cleanly laid contacts on III–V crystals, nearly all pure metals and two on an antimony-covered face, it was 0.30 eV off (root mean square), and 0.19 eV too low on average. The difference between two contacts on one crystal was 0.22 eV off, which is worse than the 0.17 eV of predicting none, though the difference between two semiconductors under one metal did beat that. These compounds, the ordered alloys and interface energies are unchecked. So these values are this method's, and aren't known to be a real contact's.", "properties": {}}, "notes": ["on this polar face the barrier is rough, as the potential's slope in the semiconductor's middle is followed in a straight line to the face", "every interface is clean and at 0 K; the search lets the outer 3 to 4 Å of each crystal mix, which for a reactive metal can take up most or all of the contact, as that may be only 11 Å thick", "the search is short and can miss the lowest arrangement, and the barriers have no image lowering or band bending", "the k-mesh is shifted to leave out the zone's centre, so states at a band's very edge aren't sampled; a negative barrier means that the Fermi level lies in the band, and its size is rough", "VASP supplied the band edges' small steps from the k-mesh to the true extrema, and the spin–orbit shift", "the search could add or remove outer atoms, so the element that meets the contact needn't be the one that usually ends this face", "the comparison with measurements above has no II–VI crystal; in a separate one, electron barriers on ZnS, ZnTe and CdTe were nearly 0.4 eV too low"], "caution": "Some of these results are doubtful; see the notes after them.", "electron_barrier_eV": -0.18, "hole_barrier_eV": 1.59, "hse06_band_gap_eV": 1.41, "interface_energy_J_per_m2": 0.38, "interface_energy_with_no_reservoir_J_per_m2": 0.92, "values_are": "means over the cells", "cells_without_a_result": 0, "barrier_standard_error_eV": 0.1, "barrier_standard_error_is": "from these cells' scatter", "chemical_potentials_against_the_elements_eV": {"Cd": -0.76, "Se": -0.76, "Au": -0.22, "Ga": -0.22}, "cells": [{"contact_face": "(100)", "contact_strains_percent": [4.4, 2.7], "area_angstrom2": 49.1, "formula": "Au16Cd21Ga19Se25", "electron_barrier_eV": -0.21, "hole_barrier_eV": 1.62, "interface_energy_J_per_m2": 0.31, "rough_electron_barrier_at_the_opposite_face_eV": -0.2, "k_mesh": [4, 4, 1], "largest_force_eV_per_angstrom": 0.064, "relaxation_settled": true, "thickest_mixed_layer_angstrom": 0.0, "contact_atoms": 35, "contact_atoms_over_3.6_angstrom_from_the_semiconductors": 28, "structure_from_the_learned_potential": {"lattice_angstrom": [[6.519, 3.764, 0.0], [-6.519, 3.764, 0.0], [-2.638, 1.581, 40.765]], "species": ["Ga", "Ga", "Au", "Au", "Au", "Au", "Ga", "Ga", "Ga", "Ga", "Se", "Se", "Se", "Se", "Cd", "Cd", "Cd", "Se", "Se", "Se", "Cd", "Cd", "Cd", "Se", "Se", "Se", "Cd", "Cd", "Cd", "Se", "Se", "Se", "Cd", "Cd", "Cd", "Se", "Se", "Se", "Cd", "Cd", "Cd", "Se", "Se", "Se", "Cd", "Cd", "Cd", "Se", "Se", "Se", "Cd", "Cd", "Cd", "Se", "Se", "Se", "Ga", "Ga", "Ga", "Au", "Au", "Au", "Au", "Ga", "Ga", "Ga", "Ga", "Au", "Au", "Au", "Au", "Ga", "Ga", "Ga", "Ga", "Au", "Au", "Au", "Au", "Ga", "Ga"], "cartesian_positions_angstrom": [[-2.105, 2.506, -16.225], [1.187, 4.316, -16.2], [-4.562, 2.912, -15.549], [5.592, 4.078, -15.622], [2.414, 2.145, -15.614], [-1.244, 4.838, -15.567], [-1.055, 0.67, -13.208], [2.173, 2.471, -13.211], [-1.03, 4.437, -13.16], [-4.345, 2.572, -13.136], [3.204, 4.373, -11.992], [0.025, 2.538, -11.945], [0.016, 6.398, -11.871], [-3.154, 4.373, -11.878], [-2.225, 3.806, -9.298], [2.229, 3.807, -9.365], [0.006, 7.474, -9.281], [2.121, 1.309, -8.444], [-2.13, 1.289, -8.456], [0.01, 4.956, -8.442], [2.173, 1.255, -5.757], [-2.173, 1.255, -5.757], [0.0, 5.018, -5.757], [-2.173, 3.764, -4.877], [0.0, 0.0, -4.877], [2.173, 3.764, -4.877], [-2.173, 3.764, -2.212], [0.0, 0.0, -2.212], [2.173, 3.764, -2.212], [2.173, 1.255, -1.332], [-2.173, 1.255, -1.332], [0.0, 5.018, -1.332], [2.173, 1.255, 1.332], [-2.173, 1.255, 1.332], [0.0, 5.018, 1.332], [-2.173, 3.764, 2.212], [0.0, 0.0, 2.212], [2.173, 3.764, 2.212], [-2.173, 3.764, 4.877], [0.0, 0.0, 4.877], [2.173, 3.764, 4.877], [2.173, 1.255, 5.757], [-2.173, 1.255, 5.757], [0.0, 5.018, 5.757], [2.192, 1.255, 8.396], [-2.184, 1.261, 8.394], [0.006, 4.999, 8.39], [6.52, 3.757, 9.254], [-2.162, 3.763, 9.324], [2.176, 3.759, 9.32], [-0.008, 7.488, 11.868], [-2.131, 3.788, 11.964], [2.157, 3.749, 11.959], [-4.371, 4.974, 12.807], [-2.158, 1.245, 12.815], [0.033, 5.043, 12.912], [4.435, 4.978, 15.296], [-4.368, 4.862, 15.305], [0.083, 5.196, 15.468], [0.109, 2.763, 15.969], [4.126, 2.418, 15.998], [0.001, 0.04, 16.4], [-3.957, 2.531, 16.451], [2.163, 3.799, 17.123], [-1.716, 2.622, 17.785], [-1.413, 6.007, 18.389], [-4.814, 4.07, 18.454], [2.843, 5.544, 19.382], [-0.255, 3.881, 19.448], [2.606, 2.564, 19.344], [-0.694, 0.772, 19.42], [-2.711, 4.153, 20.473], [0.576, 6.089, 20.544], [0.631, 2.281, 21.304], [3.885, 4.133, 21.302], [-3.948, 2.668, 22.336], [-0.728, 4.537, 22.358], [2.99, 1.932, 22.401], [6.254, 3.83, 22.442], [-1.577, 2.257, 23.369], [1.697, 4.146, 23.337]]}, "structure_relaxed_in_r2scan": {"lattice_angstrom": [[6.519, 3.764, 0.0], [-6.519, 3.764, 0.0], [-2.693, 1.561, 40.811]], "species": ["Ga", "Ga", "Au", "Au", "Au", "Au", "Ga", "Ga", "Ga", "Ga", "Se", "Se", "Se", "Se", "Cd", "Cd", "Cd", "Se", "Se", "Se", "Cd", "Cd", "Cd", "Se", "Se", "Se", "Cd", "Cd", "Cd", "Se", "Se", "Se", "Cd", "Cd", "Cd", "Se", "Se", "Se", "Cd", "Cd", "Cd", "Se", "Se", "Se", "Cd", "Cd", "Cd", "Se", "Se", "Se", "Cd", "Cd", "Cd", "Se", "Se", "Se", "Ga", "Ga", "Ga", "Au", "Au", "Au", "Au", "Ga", "Ga", "Ga", "Ga", "Au", "Au", "Au", "Au", "Ga", "Ga", "Ga", "Ga", "Au", "Au", "Au", "Au", "Ga", "Ga"], "cartesian_positions_angstrom": [[-2.148, 2.524, -16.209], [1.199, 4.342, -16.234], [-4.568, 2.906, -15.536], [5.615, 4.082, -15.603], [2.377, 2.138, -15.626], [-1.217, 4.812, -15.543], [-1.047, 0.662, -13.192], [2.178, 2.467, -13.218], [-1.024, 4.417, -13.145], [-4.367, 2.556, -13.13], [3.202, 4.363, -11.968], [0.044, 2.524, -11.909], [0.008, 6.385, -11.832], [-3.156, 4.359, -11.87], [-2.21, 3.791, -9.322], [2.204, 3.799, -9.395], [0.01, 7.496, -9.302], [2.134, 1.307, -8.416], [-2.142, 1.283, -8.428], [0.008, 4.966, -8.412], [2.173, 1.255, -5.757], [-2.173, 1.255, -5.757], [0.0, 5.018, -5.757], [-2.173, 3.764, -4.877], [0.0, 0.0, -4.877], [2.173, 3.764, -4.877], [-2.173, 3.764, -2.212], [0.0, 0.0, -2.212], [2.173, 3.764, -2.212], [2.173, 1.255, -1.332], [-2.173, 1.255, -1.332], [0.0, 5.018, -1.332], [2.173, 1.255, 1.332], [-2.173, 1.255, 1.332], [0.0, 5.018, 1.332], [-2.173, 3.764, 2.212], [0.0, 0.0, 2.212], [2.173, 3.764, 2.212], [-2.173, 3.764, 4.877], [0.0, 0.0, 4.877], [2.173, 3.764, 4.877], [2.173, 1.255, 5.757], [-2.173, 1.255, 5.757], [0.0, 5.018, 5.757], [2.198, 1.256, 8.418], [-2.189, 1.266, 8.415], [0.006, 4.994, 8.411], [6.518, 3.758, 9.21], [-2.16, 3.762, 9.314], [2.177, 3.757, 9.302], [-0.015, 7.502, 11.847], [-2.139, 3.794, 11.992], [2.161, 3.736, 11.974], [-4.387, 4.964, 12.773], [-2.158, 1.248, 12.782], [0.038, 5.061, 12.855], [4.407, 4.936, 15.288], [-4.391, 4.854, 15.314], [0.15, 5.188, 15.416], [0.061, 2.752, 15.876], [4.135, 2.374, 15.965], [-0.014, 0.019, 16.386], [-3.955, 2.503, 16.446], [2.128, 3.775, 17.14], [-1.692, 2.644, 17.79], [-1.457, 5.999, 18.412], [-4.832, 4.065, 18.476], [2.909, 5.649, 19.445], [-0.239, 3.914, 19.436], [2.602, 2.573, 19.349], [-0.74, 0.751, 19.379], [-2.683, 4.165, 20.577], [0.592, 6.115, 20.583], [0.705, 2.294, 21.287], [3.928, 4.152, 21.328], [-4.004, 2.667, 22.424], [-0.691, 4.484, 22.374], [3.044, 1.988, 22.458], [6.299, 3.909, 22.456], [-1.628, 2.218, 23.416], [1.678, 4.116, 23.434]]}}, {"contact_face": "(101)", "contact_strains_percent": [4.4, -2.0], "area_angstrom2": 65.4, "formula": "Au28Cd28Ga31Se32", "electron_barrier_eV": 0.0, "hole_barrier_eV": 1.41, "interface_energy_J_per_m2": 0.44, "rough_electron_barrier_at_the_opposite_face_eV": -0.04, "k_mesh": [4, 4, 1], "largest_force_eV_per_angstrom": 0.092, "relaxation_settled": true, "thickest_mixed_layer_angstrom": 0.0, "contact_atoms": 59, "contact_atoms_over_3.6_angstrom_from_the_semiconductors": 50, "structure_from_the_learned_potential": {"lattice_angstrom": [[6.519, 3.764, 0.0], [-4.346, 7.528, 0.0], [1.952, 0.787, 43.684]], "species": ["Ga", "Ga", "Au", "Au", "Au", "Au", "Au", "Au", "Au", "Au", "Ga", "Ga", "Ga", "Ga", "Ga", "Se", "Se", "Se", "Se", "Cd", "Cd", "Cd", "Cd", "Se", "Se", "Se", "Se", "Cd", "Cd", "Cd", "Cd", "Se", "Se", "Se", "Se", "Cd", "Cd", "Cd", "Cd", "Se", "Se", "Se", "Se", "Cd", "Cd", "Cd", "Cd", "Se", "Se", "Se", "Se", "Cd", "Cd", "Cd", "Cd", "Se", "Se", "Se", "Se", "Cd", "Cd", "Cd", "Cd", "Se", "Se", "Se", "Se", "Cd", "Cd", "Cd", "Cd", "Se", "Se", "Se", "Se", "Ga", "Ga", "Ga", "Au", "Au", "Au", "Au", "Ga", "Ga", "Ga", "Ga", "Ga", "Au", "Au", "Ga", "Au", "Ga", "Au", "Au", "Au", "Au", "Au", "Ga", "Ga", "Ga", "Ga", "Ga", "Ga", "Ga", "Ga", "Au", "Au", "Au", "Au", "Au", "Au", "Au", "Au", "Ga", "Ga", "Ga", "Ga", "Ga", "Ga"], "cartesian_positions_angstrom": [[-3.955, 7.545, -16.46], [-0.711, 9.462, -16.349], [1.097, 2.502, -16.18], [4.397, 4.423, -16.155], [0.572, 7.213, -16.109], [-2.664, 5.335, -15.916], [0.068, 4.662, -14.723], [3.044, 6.437, -14.72], [-2.156, 7.901, -14.519], [1.359, 9.977, -14.506], [0.944, 2.609, -13.532], [4.347, 4.656, -13.508], [2.427, 8.165, -13.111], [-1.065, 6.089, -13.114], [-0.455, 9.028, -13.068], [2.753, 3.435, -11.972], [-0.599, 1.736, -11.853], [0.56, 7.289, -11.607], [-2.71, 5.487, -11.425], [-4.234, 7.547, -9.74], [-2.187, 3.807, -9.326], [2.326, 3.764, -9.153], [0.073, 7.535, -8.949], [2.199, 8.938, -8.381], [2.152, 1.224, -8.465], [4.485, 5.066, -8.485], [0.074, 4.953, -8.43], [2.173, 8.782, -5.757], [2.173, 1.255, -5.757], [4.346, 5.018, -5.757], [0.0, 5.018, -5.757], [4.346, 7.528, -4.877], [0.0, 7.528, -4.877], [0.0, 0.0, -4.877], [2.173, 3.764, -4.877], [4.346, 7.528, -2.212], [0.0, 7.528, -2.212], [0.0, 0.0, -2.212], [2.173, 3.764, -2.212], [2.173, 8.782, -1.332], [2.173, 1.255, -1.332], [4.346, 5.018, -1.332], [0.0, 5.018, -1.332], [2.173, 8.782, 1.332], [2.173, 1.255, 1.332], [4.346, 5.018, 1.332], [0.0, 5.018, 1.332], [4.346, 7.528, 2.212], [0.0, 7.528, 2.212], [0.0, 0.0, 2.212], [2.173, 3.764, 2.212], [4.346, 7.528, 4.877], [0.0, 7.528, 4.877], [0.0, 0.0, 4.877], [2.173, 3.764, 4.877], [2.173, 8.782, 5.757], [2.173, 1.255, 5.757], [4.346, 5.018, 5.757], [0.0, 5.018, 5.757], [2.164, 8.756, 8.394], [2.188, 1.236, 8.405], [4.361, 5.033, 8.408], [-0.039, 5.042, 8.406], [2.158, 3.774, 9.212], [2.179, 11.269, 9.274], [4.332, 7.531, 9.343], [0.002, 7.533, 9.354], [2.123, 3.763, 11.836], [2.179, 11.093, 11.906], [4.167, 7.624, 11.999], [0.122, 7.642, 12.02], [4.347, 4.989, 12.673], [2.124, 1.267, 12.736], [-0.032, 5.038, 12.766], [2.153, 8.805, 13.183], [4.549, 4.543, 15.073], [2.112, 1.697, 15.175], [0.157, 4.978, 15.219], [-0.334, 2.456, 16.195], [0.285, 9.505, 16.043], [2.35, 4.08, 16.265], [-1.485, 6.958, 16.236], [-4.058, 7.303, 16.291], [1.007, 7.065, 16.995], [-1.828, 4.541, 17.112], [3.915, 5.538, 17.776], [0.739, 3.688, 18.258], [2.784, 7.693, 18.766], [-0.143, 1.1, 18.824], [1.387, 9.856, 18.476], [3.249, 3.071, 18.92], [-1.913, 8.135, 18.631], [-0.512, 5.89, 19.001], [-3.124, 6.41, 20.423], [0.244, 8.346, 20.444], [3.994, 5.493, 20.499], [0.733, 3.539, 20.794], [-1.807, 4.204, 20.79], [1.497, 6.078, 20.783], [-0.012, 1.04, 21.43], [3.327, 2.973, 21.485], [1.708, 9.461, 22.304], [-1.56, 7.546, 22.187], [3.485, 6.346, 23.056], [0.23, 4.456, 23.22], [-2.305, 5.078, 23.26], [0.947, 6.967, 23.234], [4.803, 4.12, 23.286], [1.544, 2.182, 23.27], [-1.015, 2.806, 24.945], [2.294, 4.719, 24.934], [1.77, 9.308, 24.894], [-1.505, 7.447, 24.81], [0.316, 0.546, 25.072], [3.576, 2.426, 25.054], [-2.176, 5.009, 25.9], [0.962, 6.826, 25.873], [3.817, 5.781, 26.901], [0.527, 3.957, 26.921]]}, "structure_relaxed_in_r2scan": {"lattice_angstrom": [[6.519, 3.764, 0.0], [-4.346, 7.528, 0.0], [1.971, 0.79, 43.67]], "species": ["Ga", "Ga", "Au", "Au", "Au", "Au", "Au", "Au", "Au", "Au", "Ga", "Ga", "Ga", "Ga", "Ga", "Se", "Se", "Se", "Se", "Cd", "Cd", "Cd", "Cd", "Se", "Se", "Se", "Se", "Cd", "Cd", "Cd", "Cd", "Se", "Se", "Se", "Se", "Cd", "Cd", "Cd", "Cd", "Se", "Se", "Se", "Se", "Cd", "Cd", "Cd", "Cd", "Se", "Se", "Se", "Se", "Cd", "Cd", "Cd", "Cd", "Se", "Se", "Se", "Se", "Cd", "Cd", "Cd", "Cd", "Se", "Se", "Se", "Se", "Cd", "Cd", "Cd", "Cd", "Se", "Se", "Se", "Se", "Ga", "Ga", "Ga", "Au", "Au", "Au", "Au", "Ga", "Ga", "Ga", "Ga", "Ga", "Au", "Au", "Ga", "Au", "Ga", "Au", "Au", "Au", "Au", "Au", "Ga", "Ga", "Ga", "Ga", "Ga", "Ga", "Ga", "Ga", "Au", "Au", "Au", "Au", "Au", "Au", "Au", "Au", "Ga", "Ga", "Ga", "Ga", "Ga", "Ga"], "cartesian_positions_angstrom": [[-3.931, 7.509, -16.471], [-0.704, 9.464, -16.341], [1.087, 2.473, -16.224], [4.439, 4.425, -16.202], [0.574, 7.207, -16.223], [-2.666, 5.307, -15.764], [0.177, 4.741, -14.726], [2.931, 6.385, -14.711], [-2.182, 7.918, -14.482], [1.353, 10.011, -14.472], [0.939, 2.636, -13.558], [4.331, 4.663, -13.54], [2.437, 8.185, -13.114], [-1.07, 6.101, -13.115], [-0.433, 8.994, -13.036], [2.755, 3.425, -11.974], [-0.59, 1.718, -11.892], [0.602, 7.24, -11.57], [-2.706, 5.499, -11.399], [-4.223, 7.52, -9.777], [-2.202, 3.801, -9.319], [2.314, 3.771, -9.191], [0.042, 7.531, -8.963], [2.176, 8.928, -8.352], [2.134, 1.236, -8.451], [4.485, 5.053, -8.476], [0.066, 4.943, -8.407], [2.173, 8.782, -5.757], [2.173, 1.255, -5.757], [4.346, 5.018, -5.757], [0.0, 5.018, -5.757], [4.346, 7.528, -4.877], [0.0, 7.528, -4.877], [0.0, 0.0, -4.877], [2.173, 3.764, -4.877], [4.346, 7.528, -2.212], [0.0, 7.528, -2.212], [0.0, 0.0, -2.212], [2.173, 3.764, -2.212], [2.173, 8.782, -1.332], [2.173, 1.255, -1.332], [4.346, 5.018, -1.332], [0.0, 5.018, -1.332], [2.173, 8.782, 1.332], [2.173, 1.255, 1.332], [4.346, 5.018, 1.332], [0.0, 5.018, 1.332], [4.346, 7.528, 2.212], [0.0, 7.528, 2.212], [0.0, 0.0, 2.212], [2.173, 3.764, 2.212], [4.346, 7.528, 4.877], [0.0, 7.528, 4.877], [0.0, 0.0, 4.877], [2.173, 3.764, 4.877], [2.173, 8.782, 5.757], [2.173, 1.255, 5.757], [4.346, 5.018, 5.757], [0.0, 5.018, 5.757], [2.166, 8.758, 8.414], [2.189, 1.242, 8.424], [4.367, 5.032, 8.427], [-0.036, 5.05, 8.427], [2.159, 3.777, 9.21], [2.185, 11.271, 9.275], [4.336, 7.53, 9.325], [0.001, 7.541, 9.353], [2.124, 3.778, 11.853], [2.198, 11.106, 11.933], [4.195, 7.606, 12.006], [0.107, 7.666, 12.046], [4.359, 4.981, 12.668], [2.125, 1.298, 12.767], [-0.033, 5.059, 12.746], [2.18, 8.795, 13.15], [4.509, 4.558, 15.088], [2.11, 1.743, 15.234], [0.112, 4.976, 15.211], [-0.391, 2.488, 16.172], [0.306, 9.504, 16.061], [2.317, 4.152, 16.276], [-1.524, 7.002, 16.244], [-4.077, 7.377, 16.272], [1.002, 6.975, 16.944], [-1.821, 4.579, 17.107], [3.951, 5.511, 17.832], [0.726, 3.627, 18.259], [2.751, 7.7, 18.698], [-0.12, 1.09, 18.811], [1.359, 9.874, 18.512], [3.237, 3.078, 18.914], [-1.892, 8.146, 18.649], [-0.47, 5.898, 18.969], [-3.097, 6.368, 20.421], [0.268, 8.285, 20.468], [4.007, 5.464, 20.535], [0.74, 3.54, 20.794], [-1.783, 4.175, 20.759], [1.519, 6.044, 20.786], [-0.016, 1.011, 21.405], [3.354, 2.925, 21.462], [1.716, 9.446, 22.292], [-1.562, 7.534, 22.178], [3.499, 6.368, 23.099], [0.251, 4.434, 23.237], [-2.286, 5.086, 23.263], [0.978, 6.945, 23.27], [4.777, 4.139, 23.262], [1.545, 2.16, 23.217], [-0.984, 2.803, 24.981], [2.276, 4.696, 24.989], [1.771, 9.316, 24.863], [-1.49, 7.452, 24.762], [0.338, 0.535, 25.006], [3.576, 2.418, 24.981], [-2.092, 5.078, 25.915], [0.859, 6.811, 25.912], [3.85, 5.78, 26.878], [0.531, 3.981, 27.013]]}}, {"contact_face": "(001)", "contact_strains_percent": [5.2, 4.4], "area_angstrom2": 49.1, "formula": "Au16Cd21Ga18Se25", "electron_barrier_eV": -0.33, "hole_barrier_eV": 1.75, "interface_energy_J_per_m2": 0.38, "rough_electron_barrier_at_the_opposite_face_eV": 0.04, "k_mesh": [4, 4, 1], "largest_force_eV_per_angstrom": 0.077, "relaxation_settled": true, "thickest_mixed_layer_angstrom": 0.0, "contact_atoms": 34, "contact_atoms_over_3.6_angstrom_from_the_semiconductors": 26, "structure_from_the_learned_potential": {"lattice_angstrom": [[6.519, 3.764, 0.0], [-6.519, 3.764, 0.0], [0.273, 2.648, 40.113]], "species": ["Ga", "Ga", "Au", "Au", "Au", "Au", "Ga", "Ga", "Ga", "Ga", "Se", "Se", "Se", "Se", "Cd", "Cd", "Cd", "Se", "Se", "Se", "Cd", "Cd", "Cd", "Se", "Se", "Se", "Cd", "Cd", "Cd", "Se", "Se", "Se", "Cd", "Cd", "Cd", "Se", "Se", "Se", "Cd", "Cd", "Cd", "Se", "Se", "Se", "Cd", "Cd", "Cd", "Se", "Se", "Se", "Cd", "Cd", "Cd", "Se", "Se", "Se", "Ga", "Ga", "Ga", "Au", "Au", "Au", "Au", "Ga", "Ga", "Ga", "Au", "Au", "Au", "Au", "Ga", "Ga", "Ga", "Ga", "Au", "Au", "Au", "Au", "Ga", "Ga"], "cartesian_positions_angstrom": [[-0.58, 3.775, -16.01], [2.696, 1.831, -16.485], [-0.091, 1.192, -15.505], [-3.246, 3.011, -15.487], [-1.717, 5.8, -15.015], [1.766, 3.549, -14.874], [4.107, 4.476, -14.421], [0.038, 1.602, -13.035], [-3.303, 3.457, -13.034], [-0.437, 5.422, -12.905], [1.14, 3.62, -12.232], [4.314, 5.209, -12.044], [-5.57, 3.426, -11.836], [-2.455, 5.2, -11.53], [-2.13, 3.768, -9.295], [-6.467, 3.733, -9.163], [2.192, 3.707, -9.518], [2.19, 1.294, -8.398], [-2.183, 1.233, -8.498], [0.088, 4.969, -8.427], [2.173, 1.255, -5.757], [-2.173, 1.255, -5.757], [0.0, 5.018, -5.757], [-2.173, 3.764, -4.877], [0.0, 0.0, -4.877], [2.173, 3.764, -4.877], [-2.173, 3.764, -2.212], [0.0, 0.0, -2.212], [2.173, 3.764, -2.212], [2.173, 1.255, -1.332], [-2.173, 1.255, -1.332], [0.0, 5.018, -1.332], [2.173, 1.255, 1.332], [-2.173, 1.255, 1.332], [0.0, 5.018, 1.332], [-2.173, 3.764, 2.212], [0.0, 0.0, 2.212], [2.173, 3.764, 2.212], [-2.173, 3.764, 4.877], [0.0, 0.0, 4.877], [2.173, 3.764, 4.877], [2.173, 1.255, 5.757], [-2.173, 1.255, 5.757], [0.0, 5.018, 5.757], [2.176, 1.246, 8.394], [-2.169, 1.259, 8.397], [-0.001, 5.019, 8.395], [2.174, 3.759, 9.283], [6.519, 3.763, 9.304], [-2.17, 3.767, 9.312], [2.168, 3.738, 11.913], [-0.004, 7.522, 11.941], [-2.171, 3.784, 11.952], [4.326, 5.026, 12.811], [0.026, 5.014, 12.849], [-4.356, 5.006, 12.859], [4.229, 4.983, 15.302], [0.231, 5.026, 15.355], [2.106, 1.276, 15.376], [-1.912, 6.18, 15.929], [2.198, 3.669, 16.263], [-0.229, 2.393, 16.124], [-4.231, 2.716, 16.368], [-2.071, 3.901, 17.074], [-0.04, -0.005, 17.05], [2.967, 4.887, 18.485], [3.469, 2.201, 18.66], [0.383, 3.757, 18.684], [-5.227, 2.926, 19.196], [-1.161, 0.817, 19.301], [1.32, 1.732, 19.966], [-1.926, 3.904, 19.837], [4.072, 3.047, 21.078], [0.851, 4.808, 21.054], [-3.084, 2.09, 21.316], [0.198, -0.05, 21.755], [1.719, 2.654, 22.372], [-1.456, 4.719, 22.301], [-4.061, 3.842, 23.063], [-0.88, 2.083, 22.83]]}, "structure_relaxed_in_r2scan": {"lattice_angstrom": [[6.519, 3.764, 0.0], [-6.519, 3.764, 0.0], [0.291, 2.504, 40.297]], "species": ["Ga", "Ga", "Au", "Au", "Au", "Au", "Ga", "Ga", "Ga", "Ga", "Se", "Se", "Se", "Se", "Cd", "Cd", "Cd", "Se", "Se", "Se", "Cd", "Cd", "Cd", "Se", "Se", "Se", "Cd", "Cd", "Cd", "Se", "Se", "Se", "Cd", "Cd", "Cd", "Se", "Se", "Se", "Cd", "Cd", "Cd", "Se", "Se", "Se", "Cd", "Cd", "Cd", "Se", "Se", "Se", "Cd", "Cd", "Cd", "Se", "Se", "Se", "Ga", "Ga", "Ga", "Au", "Au", "Au", "Au", "Ga", "Ga", "Ga", "Au", "Au", "Au", "Au", "Ga", "Ga", "Ga", "Ga", "Au", "Au", "Au", "Au", "Ga", "Ga"], "cartesian_positions_angstrom": [[-0.687, 3.812, -16.088], [2.711, 1.573, -15.952], [-0.06, 1.337, -15.5], [-3.422, 2.841, -15.452], [-1.428, 5.994, -15.097], [1.761, 3.782, -15.079], [4.145, 4.482, -14.389], [0.026, 1.607, -13.001], [-3.322, 3.396, -13.002], [-0.367, 5.369, -12.919], [1.213, 3.572, -12.217], [4.304, 5.169, -11.986], [-5.575, 3.409, -11.812], [-2.412, 5.166, -11.586], [-2.154, 3.749, -9.323], [-6.503, 3.723, -9.161], [2.149, 3.687, -9.538], [2.174, 1.275, -8.386], [-2.222, 1.22, -8.463], [0.054, 4.956, -8.407], [2.173, 1.255, -5.757], [-2.173, 1.255, -5.757], [0.0, 5.018, -5.757], [-2.173, 3.764, -4.877], [0.0, 0.0, -4.877], [2.173, 3.764, -4.877], [-2.173, 3.764, -2.212], [0.0, 0.0, -2.212], [2.173, 3.764, -2.212], [2.173, 1.255, -1.332], [-2.173, 1.255, -1.332], [0.0, 5.018, -1.332], [2.173, 1.255, 1.332], [-2.173, 1.255, 1.332], [0.0, 5.018, 1.332], [-2.173, 3.764, 2.212], [0.0, 0.0, 2.212], [2.173, 3.764, 2.212], [-2.173, 3.764, 4.877], [0.0, 0.0, 4.877], [2.173, 3.764, 4.877], [2.173, 1.255, 5.757], [-2.173, 1.255, 5.757], [0.0, 5.018, 5.757], [2.165, 1.257, 8.406], [-2.176, 1.266, 8.412], [-0.006, 5.03, 8.407], [2.166, 3.767, 9.268], [6.512, 3.771, 9.291], [-2.178, 3.777, 9.285], [2.149, 3.756, 11.92], [-0.017, 7.531, 11.947], [-2.182, 3.801, 11.938], [4.314, 5.05, 12.762], [0.003, 5.027, 12.829], [-4.366, 5.024, 12.83], [4.302, 4.977, 15.273], [0.181, 5.009, 15.359], [2.129, 1.276, 15.364], [-1.884, 6.245, 16.023], [2.207, 3.682, 16.113], [-0.25, 2.463, 16.179], [-4.221, 2.73, 16.342], [-2.089, 3.997, 17.141], [0.006, 0.079, 17.099], [2.899, 4.868, 18.426], [3.439, 2.289, 18.756], [0.427, 3.646, 18.805], [-5.228, 2.914, 19.201], [-1.22, 0.829, 19.298], [1.33, 1.635, 20.077], [-1.911, 3.993, 19.872], [4.058, 3.078, 21.212], [0.992, 4.802, 21.15], [-3.034, 2.066, 21.242], [0.145, -0.091, 21.771], [1.782, 2.661, 22.504], [-1.387, 4.706, 22.399], [-4.022, 3.735, 22.964], [-0.922, 2.055, 22.867]]}}], "notes_on_the_results": {"notes": ["in cells 1, 2 and 3 the two interfaces together are rich in the semiconductor's anions, as the search could choose among a face's endings and add atoms; a real contact with fewer to draw on could have another barrier", "at electron barriers under 0.16 eV the Fermi level is inside r²SCAN's own conduction band, whose electrons may hold the barrier up", "the search could add or remove atoms at the chemical potentials given, as if from a reservoir, and the interface energy includes what that gained; had the two crystals been their only source, with pure elements left over, the same cells would give 0.92 J/m², or less if those elements reacted in turn", "the calculated gap is 0.2 to 0.4 eV narrower than the measured one"]}, "run_times": ["structure search with the learned potential PET-MAD, 3 runs (80 to 119 atoms): 590 to 817 s each on 16 vCPUs (AMD EPYC).", "r²SCAN relaxation in our DFT code, 3 runs (80 to 119 atoms): 80 to 307 s each on 16 vCPUs (AMD EPYC, Intel Xeon).", "r²SCAN single point in our DFT code (81 atoms): 363 s on 16 vCPUs (AMD EPYC).", "r²SCAN single point in our DFT code, 2 runs (80 to 119 atoms): 162 to 296 s each on 16 vCPUs (AMD EPYC, Intel Xeon)."]}